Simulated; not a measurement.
{"formula": "Ag3VO4", "space_group": "I-42m", "property": "Pockels effect", "method": {"name": "r²SCAN perturbation theory for χ⁽²⁾, the Raman tensors, the Born charges and the vibrations at Γ, in a clamped cell at 0 K and at low optical frequency", "program": "The DFT code, with our own scripts for combining those by Veithen, Gonze and Ghosez's formula", "known_error": "In our tests of χ⁽²⁾, from which the electrons' part follows, on CdTe, ZnGeP₂, GaAs and ZnO, whose gaps in r²SCAN are under 1.5 eV, the largest entries were 1.2, 1.2, 1.35 and 3.2 times those measured with infrared light (ZnO's by Zu et al., arXiv:2304.14532), and a smaller entry was far rougher."}, "notes": ["The electrons' response keeps r²SCAN's own gap, which is about 0.9 eV on its k-mesh, though a mesh can miss the band edges. The electrons' part of r doesn't rest on the vibrations, and is given for its own best directions.", "The remaining notes are on the crystal's structure and ground state.", "A real form can lie above another if it is made at high pressure or temperature. DFT can also misrank two forms, as r²SCAN puts rutile above anatase, and hcp Co above bcc.", "r²SCAN puts Cu's and Ag's filled d levels too high, so such a compound's gap is typically 0.8 to 1.5 eV too narrow, and can close."], "caution": "The crystal's structure or ground state is in some doubt; see the notes after the results.", "structure": {"cell": {"a": 4.975, "c": 9.804}, "sites": [["Ag", "2a", 0, 0, 0], ["Ag", "4d", 0, 0.5, 0.25], ["V", "2b", 0, 0, 0.5], ["O", "8i", 0.2003, 0.2003, 0.3988]], "relaxed_in": "r²SCAN", "starting_structure": "a measured one from the Crystallography Open Database"}, "values": {"largest_r_pm_per_V": null, "largest_n3r_pm_per_V": null, "largest_n3r_over_the_permittivity_along_the_field_pm_per_V": null, "largest_electrons_part_pm_per_V": 1.81, "refractive_indices_for_light_polarised": {"across c": 2.228, "along c": 2.253}}, "ground_state": {"method": "r²SCAN", "program": "dft", "energy_above_hull_meV_per_atom": 37, "magnetic_order": "none"}, "notes_on_the_results": {"notes": ["No r is given. A vibration at Γ is imaginary, at 35i cm⁻¹, so in r²SCAN the crystal would distort, unless zero-point motion or heat holds it. The ions' response is given only at a minimum. That vibration's kinetic energy is 85% Ag. Moving the atoms along the vibration at 35i cm⁻¹ would lower the space group to Fmm2.", "The remaining notes are on the crystal's structure and ground state.", "The crystal lies 37 meV per atom above another structure of this formula, a measured one (COD 4001677) in space group C2/c."]}, "run_times": {"this_property": ["r²SCAN DFPT Raman tensors and χ⁽²⁾ with their ground state (8 atoms, 5×5×5 k-mesh, 7×7×7 k-mesh for the density and further k-points of its own for the field's response): 68 s on 16 vCPUs (AMD EPYC).", "r²SCAN DFPT Γ-point phonons, permittivity and Born charges with their ground state (8 atoms, 200 k-points, further k-points of its own for the field's response): 40 s on 16 vCPUs (AMD EPYC).", "r²SCAN DFPT Γ-point phonons with their ground state (8 atoms, 800 k-points): 73 s on 16 vCPUs (AMD EPYC).", "Together these used 48 vCPU-minutes."]}}